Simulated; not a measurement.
{"formula": "KTaO3", "space_group": "Pm-3m", "property": "phonon spectrum", "method": {"name": "harmonic phonons by finite displacements in r²SCAN", "program": "Our DFT code for the forces and phonopy 4.13 for the interpolation, with our own scripts for the force constants and sums", "known_error": "In our tests of r²SCAN, 11 of 136 crystals with a measured structure had an imaginary mode, and in 7 crystals whose lowest mode was at 20i to 73i cm⁻¹, VASP's lay within 9 cm⁻¹ of it."}, "notes": ["The force constants are from frozen waves at 6 distinct wavevectors, on a superlattice that is at least 13 Å across.", "The LO–TO splitting is from Born charges and ε∞ found by perturbation theory in our DFT code with r²SCAN.", "The optical frequencies at Γ are without the shift of the longitudinal modes.", "The zone's boundary is listed only where a wave doubles the cell.", "The dispersion's lines are in the reciprocal axes of the conventional cell, and run from Γ up to the wave that doubles the primitive cell. A point with * is interpolated, which is least sure for the lowest branches, and can make a real mode imaginary. At ζ = 0 the longitudinal modes have their shift for that direction.", "A negative frequency is an imaginary one.", "The values leave out spin–orbit coupling.", "The remaining notes are on the crystal's structure and ground state.", "The gap in r²SCAN is typically 20 to 30% too narrow, by our tests.", "With spin–orbit coupling a gap in r²SCAN is usually too narrow, so it needn't be nearer the real one than the gap without."], "caution": "Some of these results are doubtful; see the notes after them.", "values": {"has_imaginary_modes": true, "most_imaginary_frequency_cm-1": -20, "most_imaginary_at": "Γ", "highest_frequency_cm-1": 929, "optical_frequencies_at_gamma_cm-1": [-20, -20, -20, 191, 191, 191, 272, 272, 272, 531, 531, 531], "highest_longitudinal_frequency_at_gamma_cm-1": 798, "frequencies_at_zone_boundary_cm-1": {"X": [42, 42, 171, 171, 184, 184, 198, 211, 294, 341, 341, 434, 499, 499, 845], "M": [42, 156, 156, 166, 171, 245, 245, 341, 341, 362, 362, 450, 455, 576, 895], "R": [159, 159, 159, 186, 186, 186, 262, 262, 262, 438, 438, 438, 547, 547, 929]}, "dispersion_cm-1": {"(ζ, 0, 0)": {"ζ = 0": [-20, -20, 0, 0, 0, 180, 191, 191, 272, 272, 272, 416, 531, 531, 798], "ζ = 1/8*": [22, 22, 77, 77, 81, 185, 191, 191, 276, 279, 279, 419, 527, 527, 815], "ζ = 1/4*": [39, 39, 134, 134, 143, 192, 192, 196, 284, 299, 299, 425, 518, 518, 842], "ζ = 3/8*": [43, 43, 161, 161, 183, 190, 190, 207, 292, 326, 326, 431, 506, 506, 849], "ζ = 1/2": [42, 42, 171, 171, 184, 184, 198, 211, 294, 341, 341, 434, 499, 499, 845]}, "(ζ, ζ, 0)": {"ζ = 0": [-20, -20, 0, 0, 0, 180, 191, 191, 272, 272, 272, 416, 531, 531, 798], "ζ = 1/8*": [30, 71, 103, 110, 158, 178, 193, 200, 270, 285, 294, 423, 523, 539, 815], "ζ = 1/4": [37, 119, 167, 167, 187, 210, 232, 235, 293, 311, 332, 436, 502, 560, 851], "ζ = 3/8*": [37, 144, 161, 171, 194, 230, 237, 304, 333, 344, 356, 449, 471, 574, 882], "ζ = 1/2": [42, 156, 156, 166, 171, 245, 245, 341, 341, 362, 362, 450, 455, 576, 895]}, "(ζ, ζ, ζ)": {"ζ = 0": [-20, -20, 0, 0, 0, 180, 191, 191, 272, 272, 272, 416, 531, 531, 798], "ζ = 1/8*": [78, 78, 120, 164, 164, 173, 202, 202, 263, 302, 302, 426, 536, 536, 817], "ζ = 1/4*": [136, 136, 157, 201, 201, 215, 231, 243, 243, 374, 374, 437, 547, 547, 874], "ζ = 3/8*": [169, 169, 170, 184, 189, 189, 254, 254, 255, 424, 424, 439, 549, 549, 920], "ζ = 1/2": [159, 159, 159, 186, 186, 186, 262, 262, 262, 438, 438, 438, 547, 547, 929]}}, "density_of_states": {"bin_width_cm-1": 50, "percent_of_modes": [2, 4, 6, 22, 17, 9, 7, 5, 9, 2, 7, 4, 0, 0, 0, 0, 2, 4, 1], "percent_imaginary": "<0.1"}, "mean_frequency_cm-1": null, "zero_point_energy_meV_per_atom": null, "vibrational_entropy_J_per_K_mol_atoms": null, "isochoric_heat_capacity_J_per_K_mol_atoms": null}, "measured": ["The measured heat capacity is 20.1 J/(K·mol of atoms), at 303 K, by differential scanning calorimetry (Wang et al., Journal of Applied Physics, 2008).", "The measured highest Raman-active phonon that isn't an LO mode is 546 cm⁻¹, at room temperature, by hyper-Raman scattering, on a single crystal (quoted by Glinšek et al., Journal of Applied Physics, 2012).", "A measured heat capacity is at constant pressure, and so tends to lie above one at constant volume. It also includes any share of the spins and of the conduction electrons.", "A measured frequency includes anharmonicity, which a harmonic one leaves out, and a mode that the measurement doesn't see can lie higher.", "Measured: highest zone-centre phonon 838 cm⁻¹ (cubic perovskite, 232 K, infrared reflectance)."], "structure": {"cell": {"a": 3.99}, "sites": [["K", "1a", 0, 0, 0], ["Ta", "1b", 0.5, 0.5, 0.5], ["O", "3c", 0, 0.5, 0.5]], "relaxed_in": "r²SCAN", "starting_structure": "a measured one from the Crystallography Open Database"}, "ground_state": {"method": "r²SCAN", "program": "our DFT code", "energy_above_hull_meV_per_atom": 0, "magnetic_order": "none"}, "notes_on_the_results": {"notes": ["There are imaginary modes at 1 of the 6 wavevectors that were calculated. The lowest calculated mode is 20i cm⁻¹ at Γ. It has 70% of its kinetic energy on O and 27% on Ta. O moves furthest. So the crystal would probably distort at 0 K, unless zero-point motion prevents it. Heat can make such a structure stable, which harmonic phonons can't show.", "The sums over the modes don't count as values, since they need every mode to be real. With every imaginary mode taken as a real one of the same size, the sums over the zone give a mean frequency of 320 cm⁻¹, a zero-point energy of 59.6 meV per atom, and at 298 K an entropy of 21.6 and a heat capacity of 20.1 J/(K·mol of atoms). The lowest gap in the spectrum runs from 576 to 798 cm⁻¹.", "The remaining notes are on the crystal's structure and ground state.", "Learned potentials relaxed some other structures of this formula and put them higher, and DFT didn't calculate them, so one may still be lower."]}, "run_times": {"this_property": ["Our DFT code, r²SCAN single point, 10 runs: from 6 s (5 atoms, 256 k-points) to 20 s (10 atoms, 128 k-points) on 4 vCPUs (AMD EPYC), summing to 2.4 min.", "Our DFT code, r²SCAN single point, 6 runs (20 atoms, 64 k-points): 10 to 12 s each on 16 vCPUs (AMD EPYC), summing to 64 s.", "Our DFT code, r²SCAN DFPT permittivity and Born charges with their ground state (5 atoms, 128 k-points, further k-points of its own for the field's response): 5 s on 4 vCPUs (AMD EPYC 9R45).", "phonopy, phonon spectrum and thermal properties from given force constants (5 atoms): 1 s on 4 vCPUs (Intel Xeon).", "phonopy, phonon density of states from given force constants (5 atoms): 1 s on 4 vCPUs (Intel Xeon).", "phonopy, phonon dispersion from given force constants (5 atoms): 1 s on 4 vCPUs (Intel Xeon).", "Together these used 27 vCPU-minutes."]}}